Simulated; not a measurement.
{"formula": "C10H12Br8MnN6", "space_group": "P-1", "property": "magnetic ground state among collinear orders", "method": {"name": "r²SCAN+rVV10", "program": "dft", "known_error": "On insulators without a U in our tests, it told rightly whether a magnet has a net moment or is an antiferromagnet in 124 of 135, missed measured ordered moments by 0.4 μB on average, and gave an order to 9 of 22 that really have none. Its competing phases and elements may have used any of our builds. Put on one zero, their energies agreed within 0.13 meV per atom in nine of ten, but about one magnetic run in fifty ended in another state."}, "notes": ["The moments are spins alone, and a site's is that within a sphere whose radius is about 0.4 of its atom's shortest bond.", "A label such as Br2 counts that element's sites, in the structure's order.", "Without a U, the gap in r²SCAN+rVV10 of a compound with moments on an open d shell can be several times too narrow."], "caution": "Some of these results are doubtful; see the notes after them.", "values": {"magnetic_order": "antiferromagnetic", "kind_of_order_is_decided_in_this_method": false, "net_moment_μB_per_formula_unit": 0.0, "site_moments_μB": {"Mn": [4.33, -4.33], "Br2": [0.03, -0.03], "Br3": [0.04, -0.04], "Br5": [0.03, -0.03], "Br7": [0.03, -0.03]}, "list_of_orders": [{"order": "spins opposed in all of the Mn–Mn pairs at 6.47 Å, all at 8.74 Å, none at 8.79 Å and none at 9.21 Å", "energy_meV_per_magnetic_atom": -0.4}, {"order": "the ground state's order (spins opposed in all of the Mn–Mn pairs at 6.47 Å, all at 8.74 Å, none at 8.79 Å and all at 9.21 Å)", "energy_meV_per_magnetic_atom": -0.4}, {"order": "spins opposed in all of the Mn–Mn pairs at 6.47 Å, all at 8.74 Å, all at 8.79 Å and all at 9.21 Å", "energy_meV_per_magnetic_atom": -0.4}, {"order": "spins opposed in all of the Mn–Mn pairs at 6.47 Å, all at 8.74 Å, all at 8.79 Å and none at 9.21 Å", "energy_meV_per_magnetic_atom": -0.4}, {"order": "parallel spins", "energy_meV_per_magnetic_atom": 0}]}, "structure": {"cell": {"a": 8.794, "b": 10.553, "c": 13.71, "alpha": 71.95, "beta": 86.64, "gamma": 66.57}, "sites": [["Mn", "2i", 0.1677, 0.3129, 0.2311], ["C", "2i", 0.0211, 0.9309, 0.1658], ["C", "2i", 0.0893, 0.2089, 0.8948], ["C", "2i", 0.1055, 0.1135, 0.8392], ["C", "2i", 0.1632, 0.8845, 0.1146], ["C", "2i", 0.1794, 0.7921, 0.0567], ["C", "2i", 0.2529, 0.7497, 0.4668], ["C", "2i", 0.3228, 0.6888, 0.3905], ["C", "2i", 0.3525, 0.7705, 0.5312], ["C", "2i", 0.4074, 0.3359, 0.5574], ["C", "2i", 0.4912, 0.6456, 0.378], ["N", "2i", 0.0513, 0.7509, 0.0546], ["N", "2i", 0.2001, 0.2627, 0.9011], ["N", "2i", 0.2446, 0.3723, 0.5622], ["N", "2i", 0.2985, 0.8312, 0.6052], ["N", "2i", 0.3078, 0.7437, 0.0025], ["N", "2i", 0.4825, 0.2741, 0.4841], ["H", "2i", 0.0083, 1.0051, 0.2086], ["H", "2i", 0.0638, 0.6842, 0.0116], ["H", "2i", 0.1929, 0.3214, 0.9489], ["H", "2i", 0.1761, 0.3826, 0.501], ["H", "2i", 0.1828, 0.4204, 0.6144], ["H", "2i", 0.184, 0.8449, 0.6292], ["H", "2i", 0.2454, 0.6716, 0.3415], ["H", "2i", 0.3026, 0.237, 0.8618], ["H", "2i", 0.3161, 0.6706, 0.9672], ["H", "2i", 0.3787, 0.8426, 0.6484], ["H", "2i", 0.4069, 0.7686, 0.0033], ["H", "2i", 0.4121, 0.2507, 0.4408], ["Br", "2i", 0.0235, 0.8096, 0.4847], ["Br", "2i", 0.0892, 0.7062, 0.8161], ["Br", "2i", 0.1011, 0.5059, 0.3143], ["Br", "2i", 0.3019, 0.047, 0.7724], ["Br", "2i", 0.3056, 0.3886, 0.0723], ["Br", "2i", 0.3342, 0.9479, 0.1201], ["Br", "2i", 0.3614, 0.0898, 0.3619], ["Br", "2i", 0.4083, 0.4482, 0.7202]], "relaxed_in": "r²SCAN+rVV10", "starting_structure": "a measured one from the Crystallography Open Database"}, "ground_state": {"method": "r²SCAN+rVV10", "program": "dft", "energy_above_hull_meV_per_atom": 159}, "notes_on_the_results": {"notes": ["By their coarse meshes of k-points, the list's energies can be several meV off.", "The lowest orders that were compared lie within 1 meV per magnetic atom of each other, so in this method the crystal would order only below about 10 K, if at all, unless other pairs of spins couple more strongly.", "The magnetic order is undecided, since the lowest states are too close to rank with confidence. One of them has a net moment of 5.0 μB per formula unit, and the values are for another. Spins are opposed in all of the Mn–Mn pairs at 6.47 Å and in all at 8.74 Å. The spins form alternating (001) layers, 6.0 to 7.0 Å apart. With its spins parallel, the net moment is 5.00 μB per formula unit, which counts the spin outside the spheres too.", "This is the lowest state found from 16 collinear starts. The list's distances and energies, per Mn, are from rougher runs with fewer k-points, on the structure relaxed from parallel spins. With the full k-points, and relaxed only where that promised a gain, this state lies 0.4 meV per Mn below parallel spins. Relaxing this order promised next to no gain, so its structure is the one to which the parallel start relaxed. The list leaves out further states, from −0.3 up."]}}